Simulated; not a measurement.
{"formula": "Nd2Ru3Ge5", "space_group": "Ibam", "property": "electric field gradients and quadrupole couplings", "method": {"name": "r²SCAN", "program": "our DFT code", "known_error": "In our tests on 74 crystals, 83 quadrupole couplings of various elements lay typically 10% from the measured ones, and within 25% four times in five, though small ones can be far off."}, "notes": ["The gradients are for atoms at rest. Vzz is the tensor's principal value of largest size. A coupling is the size of eQVzz/h, for the isotope's tabulated quadrupole moment Q (Stone, IAEA, INDC(NDS)-0833, 2021). A site's number counts its element's sites in the structure's order.", "In our tests on five metals of lanthanides with 4f in the core, each relaxed in both codes, our DFT code's and VASP's gradients at atoms other than the lanthanide and Pt differed by up to a quarter, and small ones and their asymmetries by more.", "Any hyperfine field from the 4f moments of Nd is left out.", "The remaining notes are on the crystal's structure and ground state.", "Nd is calculated as trivalent, with its 4f electrons held in the core, so their moment and levels are left out. Its PAW file is pslibrary's, regenerated with an added f projector that was set by agreement with VASP."], "caution": "Some of these results are doubtful; see the notes after them.", "structure": {"cell": {"a": 9.948, "b": 12.468, "c": 5.859}, "sites": [["Nd", "8j", 0.2315, 0.3637, 0], ["Ru", "4a", 0, 0, 0.25], ["Ru", "8j", 0.0937, 0.6456, 0], ["Ge", "4b", 0.5, 0, 0.25], ["Ge", "8g", 0, 0.2104, 0.25], ["Ge", "8j", 0.17, 0.0914, 0]], "relaxed_in": "r²SCAN", "starting_structure": "a calculated one from the Open Quantum Materials Database"}, "values": {"sites": {"Nd": {"Vzz_1e21_V_per_m2": null}, "Ru1": {"Vzz_1e21_V_per_m2": 6.21, "asymmetry": 0.56, "isotope": "101Ru", "quadrupole_coupling_size_MHz": 69.1, "highest_NQR_line_MHz": 19.7}, "Ru2": {"Vzz_1e21_V_per_m2": -4.25, "asymmetry": 0.59, "isotope": "101Ru", "quadrupole_coupling_size_MHz": 47.2, "highest_NQR_line_MHz": 13.4}, "Ge1": {"Vzz_1e21_V_per_m2": -14.1, "asymmetry": 0.49, "Vzz_axis": "along b", "isotope": "73Ge", "quadrupole_coupling_size_MHz": 66.7, "highest_NQR_line_MHz": 10.9}, "Ge2": {"Vzz_1e21_V_per_m2": 10.6, "asymmetry": 0.56, "Vzz_axis": "at 69° to its shortest bond (to Ru)", "isotope": "73Ge", "quadrupole_coupling_size_MHz": 50.0, "highest_NQR_line_MHz": 8.12}, "Ge3": {"Vzz_1e21_V_per_m2": -13.4, "asymmetry": 0.54, "Vzz_axis": "at 20° to its shortest bond (to Ru)", "isotope": "73Ge", "quadrupole_coupling_size_MHz": 63.3, "highest_NQR_line_MHz": 10.3}}}, "ground_state": {"method": "r²SCAN", "program": "our DFT code", "energy_above_hull_meV_per_atom": 0, "magnetic_order_without_4f_moments": "none"}, "notes_on_the_results": {"notes": ["In 10²¹ V/m², Vzz comes out as +4.93 (asymmetry 0.60) at Nd. That isn't given as a value, since the 4f electrons are frozen as a round shell, which leaves out their own gradient.", "By Löwdin's projections, Ge1's p orbital along the axis of Vzz holds 1.06 electrons, and the two across it 0.85 each on average; Ge2's p orbital along the axis of Vzz holds 0.81 electrons, and the two across it 0.98 each on average; Ge3's p orbital along the axis of Vzz holds 1.06 electrons, and the two across it 0.87 each on average. These counts move charge from anions to cations, so they compare only between sites with like neighbours, and to about 0.03 electron. In our tests such counts followed large changes of a gradient, but not always those of about 10%.", "At Ru1 and Ru2, a coarser mesh of k-points may change the gradient by up to a quarter, or by 0.04 × 10²¹ V/m² where it is small.", "The remaining notes are on the crystal's structure and ground state.", "Learned potentials relaxed some other structures of this formula and put them higher, and DFT didn't calculate them, so one may still be lower."]}, "run_times": {"this_property": ["Our DFT code, r²SCAN single point with electric field gradients, 2 runs (20 atoms): 21 s (288 k-points) and 40 s (540 k-points) on 16 vCPUs (AMD EPYC).", "Our DFT code, r²SCAN single point (20 atoms, 288 k-points): 28 s on 16 vCPUs (AMD EPYC).", "Together these used 24 vCPU-minutes."]}}